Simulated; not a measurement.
{"material": "amorphous La₆₀Al₂₁Hf₁₉ oxide", "nominal_atomic_percent": {"Al": 8.09, "Hf": 7.32, "La": 23.12, "O": 61.46}, "how_its_cells_were_made": "The learned potential PET-MAD-S 1.6 cooled 6 melts of about 98 atoms (starting temperature 3600 to 4400 K) at 80 to 97 K/ps, with its pressure corrected to DFT's, to 45% of their starting temperature, and then to 300 K in a few ps. VASP, in r²SCAN+rVV10 without spin, then relaxed each glass's atoms and volume at 0 K. Springs kept the hot anions from pairing. So fast a quench leaves more disorder than a real glass has, and the composition may really crystallise or unmix.", "cell": "Number 1 of 6. One cell's values scatter about the glass's.", "atoms_in_the_cell": {"Al": 8, "Hf": 7, "La": 22, "O": 59}, "structure": {"method": "A learned potential's quench, last relaxed in r²SCAN+rVV10 by our DFT code.", "cubic_cell_side_angstrom": 11.377, "positions_angstrom": {"Al": [[2.63, 9.68, 8.17], [0.52, 3.51, 11.34], [11.03, 5.96, 11.1], [9.58, 9.87, 7.99], [6.54, 1.54, 5.01], [10.45, 2.97, 2.37], [3.43, 6.13, 3.46], [10.63, 8.47, 1.21]], "Hf": [[0.85, 0.42, 7.58], [8.34, 6.08, 1.69], [5.87, 4.37, 3.24], [5.78, 3.89, 10.73], [6.33, 6.82, 5.24], [3.57, 0.66, 5.94], [10.75, 3.55, 8.06]], "La": [[8.37, 6.37, 8.82], [8.28, 9.71, 2.9], [4.9, 6.73, 1.04], [9.81, 7.89, 5.44], [4.71, 7.17, 8.93], [2.41, 9.22, 0.71], [1.78, 6.61, 6.57], [9.54, 0.71, 5.4], [0.45, 5.94, 3.04], [1.42, 3.13, 5.26], [7.33, 1.64, 1.45], [4.17, 0.64, 9.97], [8.96, 4.28, 5.01], [1.1, 10.16, 4.23], [2.74, 3.97, 9.06], [3.08, 2.09, 1.77], [7.26, 9.64, 10.94], [10.8, 11.34, 11.26], [6.24, 9.9, 7.17], [5.97, 3.91, 7.24], [8.23, 1.32, 9.2], [5.11, 9.72, 3.37]], "O": [[2.47, 7.97, 8.33], [9.34, 1.91, 3.2], [0.22, 7.59, 0.04], [0.49, 4.98, 0.91], [3.09, 1.51, 4.25], [2.63, 7.02, 2.16], [4.88, 2.86, 9.18], [4.28, 10.17, 8.45], [9.52, 10.46, 9.59], [2.98, 0.16, 0.51], [3.85, 5.3, 7.63], [0.68, 0.86, 5.52], [7.43, 5.71, 3.59], [9.33, 9.5, 0.76], [2.52, 1.77, 7.42], [8.91, 4.06, 8.17], [11.38, 4.57, 9.91], [5.33, 7.72, 6.66], [9.27, 6.09, 11.22], [8.33, 10.92, 7.25], [4.04, 4.67, 2.6], [0.78, 8.05, 4.97], [6.6, 4.84, 1.23], [7.25, 0.05, 4.42], [2.32, 5.49, 4.61], [7.13, 7.69, 1.43], [5.5, 4.84, 5.14], [7.47, 2.89, 10.71], [7.78, 5.97, 6.39], [0.62, 3.34, 3.15], [4.89, 7.11, 3.68], [3.03, 9.89, 2.86], [1.63, 10.76, 9.2], [6.15, 2.48, 3.53], [6.41, 0.03, 9.58], [7.4, 8.45, 4.75], [9.88, 7.41, 2.46], [5.04, 2.39, 0.61], [10.87, 2.34, 0.75], [1.05, 4.51, 7.38], [2.07, 2.81, 11.06], [5.3, 1.61, 6.29], [6.88, 8.24, 9.07], [4.51, 8.52, 11.16], [6.5, 10.78, 1.63], [9.59, 4.55, 2.49], [9.56, 8.14, 7.7], [10.98, 1.68, 8.75], [10.07, 10.04, 4.27], [4.68, 10.48, 5.4], [0.36, 9.77, 1.73], [10.58, 2.92, 6.17], [2.27, 10.48, 6.62], [10.89, 10.46, 7.02], [6.41, 5.24, 9.2], [8.69, 0.61, 0.04], [10.73, 5.73, 5.19], [4.2, 5.31, 10.7], [7.72, 2.46, 5.93]]}}, "density": {"method": "The volume that VASP's r²SCAN+rVV10 gave after the learned potential's quench.", "known_error": "It was 4% from the measured density (root mean square) in 45 oxide glasses and dense films.", "g_per_cm3": 6.16}, "thermal_conductivity": {"method": "Calculated by the harmonic theory of Allen and Feldman, in r²SCAN+rVV10 without spin, by our plane-wave PAW DFT code. That relaxed the cell's atoms again at its volume, to 0.003 eV/Å, and found its force constants by perturbation theory, at 500 eV and Γ. They were interpolated to 4×4×4 wavevectors, with the long-ranged forces of the Born charges. A mode's diffusivity sums its couplings to the others by the heat flux, and we gave that sum's delta function a Gaussian's standard deviation of 0.97 meV, which is four spacings of the lower half of the modes. The modes have Bose–Einstein statistics, and the structure is frozen at every temperature. Anharmonicity, the long free paths of sound waves, any electrons' heat and a film's interfaces are left out.", "known_error": "It usually reads low, and it failed its check on films. For about 55 bulk oxide glasses at room temperature, it gave a median 0.8 of the measured value, and 0.65 to 1.1 for eight in ten. About a quarter of those were measured as diffusivities, which we multiplied by our own heat capacities. For 19 oxide and nitride films the median was 0.8 too, but that range was 0.5 to 1.6, and it predicted the changes between one laboratory's films no better than assuming none. In–Zn and In–Ga–Zn oxides read 0.45 to 0.75, and no oxide of Hf or Zr could be checked. Other temperatures are nearly unchecked, and the cold values can be much lower still, as Si₃N₄'s was at 100 K.", "at_300_k_w_per_m_k": 0.697, "along_x_y_and_z_at_300_k_w_per_m_k": [0.697, 0.722, 0.672], "by_temperature_w_per_m_k": {"100 K": 0.396, "150 K": 0.518, "200 K": 0.601, "250 K": 0.658, "300 K": 0.697, "400 K": 0.744, "500 K": 0.769, "600 K": 0.784}}, "dielectric_response": {"method": "Perturbation theory in r²SCAN+rVV10 by our DFT code, on a shifted 2×2×2 mesh, with the ions' part from the harmonic modes at Γ. One soft mode can dominate that part in a cell.", "known_error": "These weren't themselves checked against measurements. In 356 oxide cells both constants were a median 2% above those of a method in VASP, whose static constant erred by about 25% against measured oxides. That one was 1.6 to 1.8 times too high for five of nine films with much La or Zr, and only 0.4 to 0.6 of the four highest measured constants, those of Nb₂O₅, SrTa₂O₆, LaLuO₃ and a bismuth borate.", "electronic_dielectric_constant": 3.9, "static_dielectric_constant": 28.9, "mean_born_charges_e": {"Al": 2.65, "Hf": 4.53, "La": 4.05, "O": -2.41}}, "run_times": ["r²SCAN+rVV10 relaxation, perturbation theory with a field and Allen–Feldman sums in our DFT code (96 atoms): 656 s on 16 vCPUs (AMD EPYC)."]}